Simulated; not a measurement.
{"formula": "Ba3SrNb2O9", "space_group": "P6_3/m", "property": "surface energy and band edges", "of": {"face": "(1 0 -1 0)", "termination": "2 Ba (out of Ba2Nb2), with 2 O at 0.11 Å, O at 0.75 Å, O at 1.23 Å, 2 Nb (out of Ba2Nb2) at 1.75 Å and 2 O at 2.25 Å beneath it as cut"}, "method": {"name": "r²SCAN on a slab, with HSE06 for the band edges that are marked so", "program": "dft", "known_error": "In our tests on ten faces, ionisation energies were on average 0.4 eV off in HSE06 and 0.8 in r²SCAN, and up to 1.1 and 1.7 too low (MgO), and seven faces' affinities 0.3 and 0.4 eV off on average, and up to 0.9 and 1.2; the surface energy is untested."}, "notes": ["The band edges are the crystal's own, and leave out the face's states in the gap.", "The cut isn't flat, but goes round some atoms.", "The cut breaks 17.0 Ba–O (2.69 to 3.32 Å) and 4.2 Sr–O (2.45 Å) bonds per nm², for the two new faces together.", "The slab is bare and stoichiometric. A learned potential (PET-OMat) chose its cut and starting positions, from which r²SCAN relaxed it, with its middle held. A reconstruction may have been missed.", "The remaining notes are on the crystal's structure and ground state.", "In a wide-gap oxide of Ti, V, Nb, Ta, Mo or W, the gap in r²SCAN is typically 0 to 15% below the measured edge of absorption, by our tests."], "values": {"surface_energy_J_per_m2": 0.97, "ionisation_energy_eV": 4.09, "electron_affinity_eV": -0.04, "ionisation_energy_hse06_eV": 4.81, "electron_affinity_hse06_eV": -0.37, "filled_surface_states_above_valence_top_eV": 0.31, "tensile_surface_stress_averaged_over_directions_N_per_m": 0.6, "outer_atoms_move_out_from_slab_middle_A": {"Ba": -0.23}}, "structure": {"cell": {"a": 6.077, "c": 15.499}, "sites": [["Ba", "2a", 0, 0, 0.25], ["Ba", "4f", "1/3", "2/3", 0.122], ["Sr", "2b", 0, 0, 0], ["Nb", "4f", "1/3", "2/3", 0.654], ["O", "6h", 0.4754, 0.0425, 0.25], ["O", "12i", 0.1156, 0.354, 0.5993]], "relaxed_in": "r²SCAN", "starting_structure": "a measured one from the Crystallography Open Database", "slab": {"atoms": 90, "thickness_A": 15.8, "surface_cell": {"a": 6.08, "b": 15.5, "gamma": 90.0}}}, "ground_state": {"method": "r²SCAN", "program": "dft", "energy_above_hull_meV_per_atom": 0, "magnetic_order": "none"}, "notes_on_the_results": {"notes": ["The slab's lowest empty level lies 0.7 eV below the crystal's conduction band. It isn't counted as a state of the face, since it is bound by under 0.7 eV, if at all, and so probably spreads into the vacuum."]}, "run_times": {"this_property": ["The learned potential PET-OMat, first guess at the structure, which DFT may not use (30 atoms): 8 s on 4 vCPUs (AMD EPYC).", "The learned potential PET-OMat, screening and relaxations of candidate slabs, 4 runs: from 1.8 min (at most 128 atoms, 1 face) to 10 min (at most 200 atoms, 2 faces) on 16 vCPUs, summing to 26 min.", "r²SCAN relaxation in a fixed cell (120 atoms, 3 k-points, cell with vacuum, 7 steps): 71 s on 16 vCPUs (AMD EPYC).", "r²SCAN single point (120 atoms, 4 k-points, cell with vacuum): 52 s on 16 vCPUs (AMD EPYC).", "r²SCAN single point, 2 runs: 26 s (30 atoms, 32 k-points) and 1.7 min (60 atoms, 16 k-points) on 4 vCPUs (Intel Xeon).", "r²SCAN relaxation in a fixed cell, 9 runs (cell with vacuum): from 30 s (60 atoms, 6 k-points, 7 steps) to 3.3 min (180 atoms, 3 k-points, 9 steps) on 16 vCPUs (AMD EPYC), summing to 15 min.", "r²SCAN single point, 11 runs (cell with vacuum): from 14 s (60 atoms, 4 k-points) to 2.1 min (180 atoms, 4 k-points) on 16 vCPUs (AMD EPYC), summing to 11 min.", "r²SCAN single point, 2 runs: 33 s (30 atoms, 40 k-points) and 40 s (60 atoms, 2 k-points, cell with vacuum) on 4 vCPUs (AMD EPYC).", "r²SCAN single point with band energies, 5 runs (cell with vacuum): from 91 s (90 atoms, 8 k-points, bands at 14 k-points) to 5.1 min (180 atoms, 4 k-points, bands at 11 k-points) on 16 vCPUs (AMD EPYC), summing to 16 min.", "r²SCAN single point with band energies, 2 runs (30 atoms, bands at 1 k-point): 17 s (18 k-points) and 18 s (32 k-points) on 4 vCPUs (AMD EPYC).", "HSE06 single point with band energies (30 atoms, 18 k-points, bands at 4 k-points): 29 s on 16 vCPUs (AMD EPYC).", "HSE06 single point, 3 runs (cell with vacuum): from 49 s (60 atoms, 2 k-points) to 4.1 min (120 atoms, 2 k-points) on 16 vCPUs (AMD EPYC), summing to 6.2 min.", "Together these used 21 vCPU-hours.", "These runs were for 5 cuts of its faces together."]}}